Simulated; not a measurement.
{"material": "amorphous Ge₃₂As₁₃Se₅₅", "family": "infrared chalcogenide glasses", "design": {"base": "Se", "second": "Ge", "second_percent": 32, "third": "As", "third_percent": 13, "fourth": null, "fourth_percent": 0}, "nominal_atomic_percent": {"As": 13.0, "Ge": 32.0, "Se": 55.0}, "method": "One cell of this glass, which learned potentials quenched from the melt and DFT then relaxed. One cell's values scatter about the glass's. The melts were cooled under a load, which was chosen to bring six trial glasses near their measured densities. So fast a quench leaves more disorder than a real glass has, and the composition may really crystallise or unmix. VASP then calculated the cells in r²SCAN+rVV10 at one k-point, without spin. A cell counts as relaxed if no force is over 0.15 eV/Å. A learned potential proposes how the ions follow a strain or a field, and directions in which it slides are pinned. That can leave one cell's modulus a fifth too high. The moduli are Voigt's averages, an upper bound. Neighbours are counted within 0.4 Å of the sum of their covalent radii but not across four-membered rings, and their means are over the atoms. The mean bond length averages each kind of bond's median. The formation energy is from the elements' crystals and molecules, whose runs had their own cutoff and k-meshes, with no correction. The electrons' responses are plain r²SCAN's. The spectrum is of independent electrons on a finer mesh, with the empty bands raised by HSE06's shift. Tauc's line is fitted where α is 100,000 to 400,000 per cm. The index is at 1550 nm, from that spectrum alone. The index leaves out the defects' absorption, below the Tauc gap or under 0.25 eV in r²SCAN. A nearly gapless cell's index can be a fifth from the others'.", "check_against_measurements": {"summary": "Against measurements on chalcogenide films and glasses, this method's mean error, and its root-mean-square error in a change, were: density 3% low and 4% (32 cases, and 1 with no value); Young's modulus 14% low and 20% (32 cases); index 7% high and 11% (18 cases); dielectric constant κ 4% high and 24% (8 cases, and 2 with no value); Tauc gap 22% low and 29% (27 cases). Over amorphous materials of all sorts, they were 1% high and 2% for 50 bond lengths, and 1% high and 13% for 53 coordination numbers. Between like materials the Tauc gap did no better than predicting no change. There were too few cases to judge dielectric constant κ. No formation energy or thermal conductivity was compared.", "properties": {"density": {"bar": "met", "least_change_taken_as_resolved": "10%"}, "Young's modulus": {"bar": "missed, with an error in a change of 20%, against a bar of 13% and 44% for predicting no change", "least_change_taken_as_resolved": "22%"}, "refractive index": {"bar": "missed, with an error in a change of 11%, against a bar of 3.5% and 22% for predicting no change", "least_change_taken_as_resolved": "13%"}, "mean bond length": {"bar": "missed, with an error in a change of 2.7% among films, against a bar of 2% and 22% for predicting no change", "least_change_taken_as_resolved": "4%"}, "mean coordination number": {"bar": "missed, with an error in a change of 13% (15% among films), against a bar of 10% and 69% for predicting no change", "least_change_taken_as_resolved": "17%"}}, "failed": {"Tauc gap, between like materials": "an error in a change of 29%, against a bar of 9% and 24% for predicting no change"}}, "atoms_in_the_cell": {"As": 14, "Ge": 32, "Se": 56}, "density_g_per_cm3": 4.493, "youngs_modulus_gpa": 21.074, "mean_coordination": 2.765, "mean_bond_length_angstrom": 2.421, "formation_energy_ev_per_atom": -0.13, "static_dielectric_constant": 13.966, "refractive_index": 2.912, "tauc_gap_ev": 1.355, "bulk_modulus_gpa": 16.896, "shear_modulus_gpa": 8.155, "electronic_dielectric_constant": 8.058, "hse06_gap_between_levels_at_gamma_ev": 1.556, "failures": [], "structure_from_the_learned_potential": {"cubic_cell_side_angstrom": 14.227, "positions_angstrom": {"As": [[3.664, 4.911, 10.609], [13.866, 5.611, 6.878], [0.181, 4.345, 1.23], [0.805, 8.281, 8.71], [3.296, 4.643, 8.08], [5.51, 12.629, 9.848], [7.973, 7.89, 5.357], [13.4, 4.397, 4.724], [1.009, 5.326, 3.391], [14.073, 7.518, 3.195], [10.109, 3.454, 13.746], [13.249, 9.917, 0.568], [1.518, 5.952, 14.074], [1.076, 9.459, 4.36]], "Ge": [[8.595, 5.711, 4.473], [5.848, 6.86, 6.059], [6.409, 4.619, 12.535], [3.08, 11.545, 1.025], [10.696, 11.553, 2.577], [11.241, 0.039, 6.405], [12.029, 6.377, 4.186], [6.202, 3.06, 7.083], [6.588, 10.374, 10.069], [7.15, 10.706, 14.091], [4.338, 9.926, 5.016], [10.542, 0.056, 1.094], [0.92, 9.598, 11.462], [7.899, 0.021, 8.523], [12.832, 7.243, 9.596], [4.399, 4.068, 0.248], [4.501, 9.489, 12.65], [11.251, 1.712, 12.445], [2.42, 12.97, 4.141], [0.007, 4.037, 10.597], [8.549, 13.165, 4.662], [14.016, 7.537, 0.743], [9.159, 7.898, 9.105], [13.44, 12.897, 12.469], [3.553, 0.663, 1.102], [0.41, 12.198, 9.295], [13.294, 1.441, 10.063], [8.487, 8.011, 12.747], [0.161, 0.148, 6.486], [7.176, 1.696, 0.979], [10.305, 6.373, 7.465], [6.544, 4.422, 3.866]], "Se": [[4.038, 2.378, 7.739], [10.156, 6.012, 2.726], [10.141, 11.184, 4.797], [12.381, 13.171, 2.06], [4.626, 5.682, 4.408], [10.985, 9.529, 1.322], [10.354, 13.784, 13.02], [4.388, 13.412, 2.853], [10.458, 2.38, 1.637], [11.165, 8.96, 9.865], [6.389, 10.673, 4.047], [12.489, 5.714, 0.612], [1.837, 13.571, 0.202], [8.133, 2.343, 8.278], [4.686, 8.903, 10.389], [12.549, 13.025, 10.083], [12.91, 12.633, 5.87], [13.565, 1.503, 12.777], [5.507, 3.393, 10.705], [5.301, 0.875, 13.798], [12.862, 10.071, 12.452], [11.606, 7.845, 6.032], [1.533, 0.877, 4.678], [7.374, 13.807, 10.794], [4.467, 8.577, 6.967], [7.946, 6.682, 10.756], [5.056, 11.754, 13.108], [14.087, 6.42, 11.43], [2.142, 3.36, 11.582], [0.911, 11.564, 2.905], [3.048, 2.813, 1.904], [12.752, 1.757, 7.167], [7.986, 2.54, 12.953], [6.044, 13.194, 7.514], [10.87, 1.972, 10.172], [3.11, 8.763, 3.34], [0.975, 3.893, 8.109], [9.813, 12.993, 7.84], [1.337, 7.207, 6.456], [11.542, 5.274, 9.164], [6.462, 2.291, 4.832], [6.155, 8.308, 13.947], [14.183, 10.338, 7.824], [1.658, 13.93, 8.26], [9.736, 4.492, 6.149], [8.299, 10.377, 11.823], [8.732, 12.921, 1.945], [2.289, 9.223, 13.535], [1.66, 12.014, 11.284], [7.184, 8.631, 3.224], [7.867, 9.69, 8.179], [6.64, 4.212, 1.505], [3.542, 6.222, 1.058], [6.396, 5.365, 7.852], [10.042, 0.94, 4.659], [3.182, 11.744, 6.035]]}}, "structure_relaxed_by_dft": {"cubic_cell_side_angstrom": 14.229, "positions_angstrom": {"As": [[3.552, 4.894, 10.688], [13.952, 5.341, 6.86], [0.311, 4.359, 1.232], [0.728, 8.376, 8.535], [3.271, 4.49, 8.165], [5.436, 12.584, 9.68], [7.983, 7.753, 5.325], [13.837, 3.936, 4.744], [1.134, 5.385, 3.39], [13.968, 7.429, 3.316], [10.05, 3.482, 13.827], [13.284, 9.938, 0.611], [1.551, 6.018, 14.064], [1.193, 9.314, 4.321]], "Ge": [[8.565, 5.566, 4.442], [5.845, 6.771, 6.019], [6.291, 4.76, 12.624], [2.991, 11.556, 1.289], [10.774, 11.529, 2.639], [11.27, 0.23, 6.41], [11.882, 5.973, 4.354], [6.197, 2.97, 7.135], [6.577, 10.356, 9.931], [7.035, 11.134, 13.82], [4.386, 9.87, 5.025], [10.37, 0.028, 1.166], [0.833, 9.502, 11.264], [7.93, 0.018, 8.447], [12.863, 7.277, 9.56], [4.478, 4.046, 0.327], [4.434, 9.609, 12.498], [11.082, 1.646, 12.567], [2.265, 13.131, 4.287], [14.148, 4.092, 10.809], [8.716, 13.026, 4.93], [14.05, 7.527, 0.864], [9.177, 7.892, 9.102], [13.919, 12.621, 12.317], [3.582, 0.615, 1.175], [0.394, 12.238, 8.941], [13.275, 1.372, 10.29], [8.396, 8.207, 12.762], [0.16, 0.765, 6.459], [7.129, 1.576, 0.755], [10.364, 6.419, 7.468], [6.531, 4.242, 3.912]], "Se": [[4.109, 2.232, 8.003], [10.041, 5.899, 2.654], [10.47, 11.182, 4.91], [12.353, 13.171, 1.892], [4.636, 5.575, 4.382], [11.073, 9.471, 1.447], [9.897, 13.866, 13.122], [4.413, 13.305, 2.845], [10.248, 2.376, 1.711], [11.189, 8.994, 9.843], [6.454, 10.598, 4.075], [12.58, 5.65, 0.567], [1.733, 13.596, 0.441], [8.183, 2.346, 8.284], [4.802, 8.768, 10.336], [12.649, 12.977, 10.09], [13.118, 13.125, 5.692], [13.358, 1.386, 12.98], [5.46, 3.467, 10.801], [5.126, 0.968, 13.655], [12.833, 10.169, 12.48], [11.604, 7.814, 6.013], [1.391, 2.125, 4.989], [7.251, 13.793, 10.684], [4.485, 8.463, 6.961], [8.046, 6.703, 10.825], [4.923, 11.918, 12.693], [0.05, 6.552, 11.345], [2.06, 3.321, 11.715], [0.923, 11.334, 2.925], [3.14, 2.799, 1.983], [12.537, 1.978, 7.431], [7.911, 2.732, 12.859], [6.103, 13.239, 7.352], [10.854, 1.973, 10.276], [3.261, 8.627, 3.335], [0.954, 3.773, 8.354], [9.907, 13.03, 7.793], [1.424, 6.971, 6.534], [11.577, 5.286, 9.203], [6.252, 2.122, 4.895], [6.073, 8.697, 14.004], [13.985, 10.381, 7.544], [1.661, 14.071, 8.069], [9.924, 4.499, 6.104], [8.305, 10.485, 11.651], [8.712, 12.8, 2.155], [2.237, 9.214, 13.31], [1.819, 11.844, 10.813], [7.228, 8.56, 3.188], [7.899, 9.662, 8.084], [6.73, 4.091, 1.559], [3.635, 6.265, 0.987], [6.44, 5.287, 7.815], [9.955, 1.002, 4.688], [3.269, 11.658, 6.028]]}}, "run_times": ["melt and quench on a learned NEP in LAMMPS, and an anneal on PET-MAD-S 1.6, 6 runs (96 to 102 atoms): 1,126 to 1,369 s each on 4 vCPUs (AMD EPYC).", "r²SCAN+rVV10 relaxation in VASP, 6 runs (96 to 102 atoms): 844 to 1,721 s each on 16 vCPUs (AMD EPYC, Intel Xeon).", "r²SCAN response to a field in VASP, 4 runs (96 to 102 atoms): 1,844 to 3,014 s each on 16 vCPUs (AMD EPYC, Intel Xeon).", "r²SCAN+rVV10 force constants in VASP, 4 runs (96 to 102 atoms): 471 to 736 s each on 16 vCPUs (AMD EPYC, Intel Xeon).", "r²SCAN+rVV10 elastic constants in VASP, 6 runs (96 to 102 atoms): 709 to 1,121 s each on 16 vCPUs (AMD EPYC, Intel Xeon).", "HSE06 levels in VASP, 4 runs (96 to 102 atoms): 164 to 287 s each on 16 vCPUs (AMD EPYC, Intel Xeon).", "r²SCAN optical spectrum in VASP, 4 runs (96 to 102 atoms): 317 to 739 s each on 16 vCPUs (AMD EPYC, Intel Xeon)."]}